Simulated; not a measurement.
{"formula": "Cu3VS4", "space_group": "P-43m", "property": "point defect", "of": {"defect": "Fe on Cu's site"}, "method": {"name": "DD-RSH-CAM supercell at one k-point, with the atoms held where r²SCAN left them after a search in PBEsol, and corrected for its size", "program": "VASP 6.6.1, with our DFT code for the band gap and the permittivities, and pydefect 0.10.1 for the correction", "known_error": "Only four levels of V to Ni in semiconductors were checked, which were 0.5 eV from measured ones on average and up to 1.2."}, "notes": ["Only the nearest neighbours are listed, so longer bonds may be left out.", "The remaining notes are on the crystal's structure and ground state.", "r²SCAN puts Cu's and Ag's filled d levels too high, so such a compound's gap is typically 0.6 to 1.1 eV too narrow, and can close."], "caution": "Some of these results are doubtful; see the notes after them.", "structure": {"cell": {"a": 5.375}, "sites": [["Cu", "3c", 0, 0.5, 0.5], ["V", "1b", 0.5, 0.5, 0.5], ["S", "4e", 0.2632, 0.2632, 0.2632]], "relaxed_in": "r²SCAN", "starting_structure": "a measured one from the Crystallography Open Database"}, "values": {"host_band_gap_eV": 2.66, "stable_charges": null, "transition_levels": [{"charges": "+1/0", "above_valence_band_eV": null, "below_conduction_band_eV": null}, {"charges": "0/-1", "above_valence_band_eV": null, "below_conduction_band_eV": null}]}, "ground_state": {"method": "r²SCAN", "program": "our DFT code", "energy_above_hull_meV_per_atom": 0, "magnetic_order": "none"}, "notes_on_the_results": {"notes": ["Charges from +3 to −1 were calculated, in a supercell of 64 atoms whose images lie 10.8 Å apart. There, at one mean-value k-point, away from Γ, VASP relaxed 23 defect structures with PBEsol, and then, with r²SCAN, the best at each charge that the defect held. A relaxation stops, often at its first step in the second functional, once it is predicted to gain under 4 meV more in the first or 8 meV in the second, and that gain is counted. One that runs out of steps may have up to 50 meV left. The size correction (after Kumagai and Oba) uses a static permittivity of 7.2.", "VASP then ran DD-RSH-CAM on three of the defect's structures and on the perfect cell, with the atoms held. Those are the states that were stable in r²SCAN or might become so, and the hybrid hasn't tested any other charge. The valence-band top is the perfect cell's highest level, moved by r²SCAN's step from its k-point to the true top, and the gap of 2.7 eV is DD-RSH-CAM's by our DFT code. DD-RSH-CAM's share of exact exchange falls from 100% at short range to 15% at long range, which is the inverse of the crystal's electronic permittivity, and is half way between at 0.4 Å. Where a band edge is made of d levels whose shell isn't full, DD-RSH-CAM's gap can be far too wide: by 1 to 3 eV in the monoxides from MnO to NiO (Liu et al., 2020, J. Phys.: Condens. Matter 32, 015502). In our tests it is 0.7 eV too wide in TiO₂, whose shell is empty, and in LiCoO₂, whose cobalt has no moment, it is 6.5 eV where HSE06 gives 4.2. In our tests DD-RSH-CAM gives Cu₂O its measured gap, but makes those of CuCl, CuBr and CuI 0.5 to 0.8 eV too wide.", "As the Fermi level rises through the gap, the defect's charge seems to go from +1 to 0, then −1. (+1/0) isn't settled, and came out 0.13 eV above the valence-band top and 2.53 eV below the conduction-band bottom. (0/−1) isn't settled, and came out 1.26 eV above the valence-band top and 1.40 eV below the conduction-band bottom.", "Counting from the valence-band top, the study from r²SCAN's energies, in HSE06's gap of 2.0 eV, has (+1/0) at 0.27 eV; (0/−1) at 1.87 eV. That puts (+1/0) 1.77 eV and (0/−1) 0.16 eV below HSE06's conduction-band bottom.", "At a charge of +1, with four unpaired electrons and 96% of the atoms' spin on one Fe, it has 4 S at 2.30 Å and 2 V at 2.72 Å, where Cu had 4 S at 2.29 Å and 2 V at 2.69 Å. At a charge of 0, with three unpaired electrons and 59% of the atoms' spin on one Fe, it has 4 S at 2.29 Å and 2 V at 2.70 Å, where Cu had 4 S at 2.29 Å and 2 V at 2.69 Å. At a charge of −1, with two unpaired electrons and 59% of the atoms' spin on one Fe, it has 4 S at 2.28 Å and 2 V at 2.69 Å, where Cu had 4 S at 2.29 Å and 2 V at 2.69 Å.", "At a charge of 0, DD-RSH-CAM leaves a force of 1.4 eV/Å, net of any in the perfect cell, on an atom, so that state might gain up to some tenths of an eV by relaxing.", "Where Fe has a partly filled d or f shell, its levels are less sure, since its structures and spins are r²SCAN's, and a hybrid too can misplace such a shell. At a charge of 0 and −1 the host's own atoms have taken moments in the hybrid, which the runs without spin lack. That can make it far too stable, so these levels and energies can't be trusted."]}, "run_times": {"this_property": ["Our DFT code, r²SCAN DFPT permittivity and Born charges with their ground state (8 atoms, 5×5×5 k-mesh, further k-points of its own for the field's response): 15 s on 4 vCPUs (AMD EPYC).", "Our DFT code, RPA@r²SCAN dielectric matrix at one q-point with its ground state (8 atoms, 4 k-points, 648 empty bands, 150 eV screening cutoff): 11 s on 16 vCPUs (AMD EPYC).", "Our DFT code, DD-RSH-CAM single point (8 atoms, 5×5×5 k-mesh): 27 s on 16 vCPUs (AMD EPYC).", "Our DFT code, DD-RSH-CAM's screened stand-in single point with band energies (8 atoms, 5×5×5 k-mesh, bands at 4 k-points): 74 s on 16 vCPUs (AMD EPYC).", "Our DFT code, r²SCAN single point (8 atoms, 54 k-points): 7 s on 4 vCPUs (AMD EPYC).", "Our DFT code, HSE06 single point with band energies (8 atoms, 5×5×5 k-mesh, bands at 4 k-points): 64 s on 16 vCPUs (AMD EPYC).", "Our DFT code, r²SCAN single point with band energies (8 atoms, 128 k-points, bands at 4 k-points): 7 s on 4 vCPUs (AMD EPYC).", "Our DFT code, r²SCAN DFPT Γ-point phonons, permittivity and Born charges with their ground state (8 atoms, 5×5×5 k-mesh, further k-points of its own for the field's response): 19 s on 16 vCPUs (AMD EPYC).", "pydefect, finite-size charge corrections, 24 runs: 2 to 5 s each on 4 vCPUs, summing to 67 s.", "Its runs, timed or not, include those on the perfect crystal, and the semilocal search for the defect's structures."]}}